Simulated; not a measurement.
{"formula": "Li2In2SiS6", "space_group": "Cc", "property": "the gap and the moments in a hybrid functional", "method": {"name": "a hybrid functional, starting from the crystal as relaxed in r²SCAN", "program": "dft", "settings": {"hybrid": "B3LYP"}, "run_in": "B3LYP", "as_run": ["The DFT code calculated the crystal as relaxed in r²SCAN, with no atom moved, in B3LYP, which has 20% exact exchange at every range, with parameters fitted to molecules."], "in_general": "Bands and any moments are made self-consistent in the hybrid from the ground state's magnetic order, with atoms held and without spin–orbit coupling. The less a crystal screens, the more exact exchange it needs. In our tests against 125 nonmagnetic solids' measured gaps, HSE06 was mostly nearer where PBE0 gave under 5 eV, which averaged 0.5 too wide. PBE0 was nearer above. Beyond 6.5 eV both fell short. The DFT code gives the levels and the moments, and our own scripts find the band edges among them."}, "notes": ["The DFT code calculated the crystal as relaxed in r²SCAN, with no atom moved, in B3LYP, which has 20% exact exchange at every range, with parameters fitted to molecules."], "values": {"band_gap_by_B3LYP_in_eV": 3.56}, "structure": {"cell": {"a": 12.17, "b": 7.077, "c": 12.15, "beta": 110.04}, "sites": [["Li", "4a", 0, 0.101, 0], ["Li", "4a", 0.2082, 0.2937, 0.6599], ["In", "4a", 0.0218, 0.4022, 0.3093], ["In", "4a", 0.344, 0.0694, 0.0046], ["Si", "4a", 0.2741, 0.2322, 0.2483], ["S", "4a", 0.0159, 0.2545, 0.4916], ["S", "4a", 0.2007, 0.2563, 0.0638], ["S", "4a", 0.2065, 0.0142, 0.7998], ["S", "4a", 0.2259, 0.4768, 0.3226], ["S", "4a", 0.3953, 0.2293, 0.6189], ["S", "4a", 0.4587, 0.2428, 0.3046]], "relaxed_in": "r²SCAN", "starting_structure": "a measured one from the Crystallography Open Database"}, "notes_on_the_results": {"notes": ["Band gap (B3LYP): 3.56 eV, direct, at Γ. r²SCAN's own gap is 2.65 eV, and direct."]}, "run_times": {"this_calculation": ["B3LYP single point with band energies (22 atoms, 24 k-points, bands at 2 k-points): 29 s on 32 vCPUs (AMD EPYC)."]}}